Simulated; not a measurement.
{"formula": "In6S7", "space_group": "P2_1/m", "property": "relaxed structure and ground state", "method": {"name": "revPBE", "program": "dft", "in_general": "The crystal is relaxed with density functional theory in a plane-wave PAW code, using revPBE, a GGA functional, with spin. DFT starts from a learned potential's guess (PET-MAD or PET-OMat) where that lies near the starting structure, and from the starting structure too where the guess goes far. A few collinear magnetic orders are tried wherever a moment survives, and the relaxation keeps the starting symmetry unless such an order lowers it. All this is at 0 K, for perfectly ordered crystals, without zero-point energy, spin–orbit coupling, a Hubbard U or long-range dispersion forces."}, "values": {"volume_Å3_per_atom": 25.08, "density_g_per_cm3": 4.65, "formation_energy_eV_per_atom": -0.471, "band_gap_eV": 0.56, "least_direct_gap_eV": 0.56, "magnetic_order": "none"}, "structure": {"cell": {"a": 9.359, "b": 3.979, "c": 17.931, "beta": 102.49}, "sites": [["In", "2e", 0.0243, 0.25, 0.1001], ["In", "2e", 0.0833, 0.25, 0.6265], ["In", "2e", 0.3289, 0.25, 0.9685], ["In", "2e", 0.4879, 0.25, 0.7794], ["In", "2e", 0.6418, 0.25, 0.4528], ["In", "2e", 0.8226, 0.25, 0.6847], ["S", "2e", 0.1146, 0.25, 0.8537], ["S", "2e", 0.1714, 0.25, 0.5009], ["S", "2e", 0.2285, 0.25, 0.2318], ["S", "2e", 0.5361, 0.25, 0.0877], ["S", "2e", 0.5627, 0.25, 0.5883], ["S", "2e", 0.7408, 0.25, 0.3234], ["S", "2e", 0.8311, 0.25, 0.9662]], "relaxed_in": "revPBE", "starting_structure": "a measured one from the Crystallography Open Database", "before_relaxation": {"space_group": "P2_1/m", "cell": {"a": 9.09, "b": 3.887, "c": 17.192, "beta": 101.95}, "sites": [["In", "2e", 0.0213, 0.25, 0.1044], ["In", "2e", 0.0662, 0.25, 0.6214], ["In", "2e", 0.3281, 0.25, 0.9682], ["In", "2e", 0.4704, 0.25, 0.7747], ["In", "2e", 0.6447, 0.25, 0.4535], ["In", "2e", 0.8181, 0.25, 0.6889], ["S", "2e", 0.1174, 0.25, 0.8461], ["S", "2e", 0.1654, 0.25, 0.4947], ["S", "2e", 0.2403, 0.25, 0.2283], ["S", "2e", 0.5359, 0.25, 0.0895], ["S", "2e", 0.5562, 0.25, 0.5906], ["S", "2e", 0.7563, 0.25, 0.3257], ["S", "2e", 0.8311, 0.25, 0.9675]]}}, "measured": ["Measured at an unlisted temperature: a = 9.090 Å, b = 3.887 Å, c = 17.192 Å and β = 101.95° (Hogg and Duffin, Acta Crystallographica 23, 111, 1967; COD 2310405). The relaxed volume is 9.7% larger. In the measured cell, the relaxed fractional coordinates put every atom within 0.17 Å of its measured place."], "notes_on_the_results": {"notes": ["Relaxed In₆S₇: space group P2_1/m, 26 atoms in the primitive cell, 25.08 Å³ per atom, 4.65 g/cm³", "Neighbours: In1, In3 and In5 have 6 S at 2.54 to 2.89 Å [InS₆ octahedron, uneven bonds, angles 85 to 99°]. In2 and In6 have 3 S at 2.56 to 2.66 Å and 1 In at 2.85 Å [InS₃, with angles of 90, 97, 99 and 100°]. In4 has 7 S at 3.15 to 3.64 Å [2 more S at 4.00 to 4.11 Å]. S1 has 3 In (1 at 2.54 and 2 at 2.61 Å). S2 has 3 In (1 at 2.56 and 2 at 2.66 Å). S3 has 5 In (2 at 2.60, 1 at 2.70 and 2 at 3.36 Å). S4 and S6 have 5 In (3 at 2.56 to 2.68 and 2 at 3.15 to 3.20 Å). S5 has 5 In (4 at 2.66 to 2.75 and 1 at 3.64 Å). S7 has 5 In (1 at 2.68, 2 at 2.81 and 2 at 2.89 Å).", "Formation energy: −0.471 eV per atom, from tetragonal In (space group I4/mmm) and orthorhombic S₈ (space group Fddd).", "Magnetism: no moments survive from a start with parallel spins.", "Band gap (revPBE): 0.56 eV, direct, at the zone-boundary point k = (0, 0, 0.5). Here k is in the reciprocal axes of the conventional cell."]}, "run_times": {"this_calculation": ["The learned potential PET-MAD, first guess at the structure, which DFT may not use (26 atoms): 12 s on 4 vCPUs (Intel Xeon).", "revPBE single point (26 atoms, 16 k-points, spin-polarised): 36 s on 4 vCPUs (AMD EPYC).", "revPBE relaxation, 2 runs (26 atoms): 18 s (64 k-points, 2 steps) and 33 s (36 k-points, 11 steps) on 16 vCPUs (Intel Xeon).", "revPBE single point with band energies, 3 runs (26 atoms, 40 k-points): from 16 s (bands at 20 k-points) to 69 s (bands at 97 k-points) on 16 vCPUs (Intel Xeon), summing to 1.7 min.", "Together these used 44 vCPU-minutes."]}}